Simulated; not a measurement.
{"formula": "AuSbS2", "space_group": "C2/c", "property": "spin–orbit splittings at the band edges", "method": {"name": "r²SCAN with spin–orbit coupling", "program": "dft", "known_error": "In our tests on 11 semiconductors with no atom heavier than tellurium, r²SCAN's split-off energies were typically 5% under the measured ones (in Carrier and Wei, arXiv:cond-mat/0403409), while its gaps are usually too narrow, and its spin splittings have had only one test against measurement (Sakano et al., arXiv:1205.3005)."}, "notes": ["The bands, and so the gap, were made self-consistent with spin–orbit coupling, with no atom moved.", "The crystal has an inversion, which with time reversal keeps every level twofold, so no band's spins are split.", "Coordinates of k are in the reciprocal axes of the conventional cell.", "The remaining notes are on the crystal's structure and ground state.", "The gap in r²SCAN+rVV10 is typically 20 to 30% too narrow, by our tests."], "caution": "The crystal's structure or ground state is in some doubt; see the notes after the results.", "values": {"r²SCAN_gap_without_the_coupling_eV": 1.22, "r²SCAN_gap_with_the_coupling_eV": 1.14, "valence_top_at": "zone-boundary point k = (1, 0, 0)", "conduction_bottom_at": "zone-boundary point k = (1, 0, 0)", "valence_spin_splitting_meV": 0, "valence_spin_splitting_coefficient_α_eV_Å": 0, "conduction_spin_splitting_meV": 0, "conduction_spin_splitting_coefficient_α_eV_Å": 0}, "structure": {"cell": {"a": 14.367, "b": 4.548, "c": 12.258, "beta": 89.97}, "sites": [["Au", "4a", 0, 0, 0], ["Au", "4e", 0, 0.3576, 0.25], ["Sb", "8f", 0.2215, 0.0035, 0.8714], ["S", "8f", 0.0882, 0.3451, 0.4076], ["S", "8f", 0.1641, 0.1248, 0.689]], "relaxed_in": "r²SCAN+rVV10", "starting_structure": "a guess, made by putting other elements into another crystal's structure, and relaxing or resizing it with learned potentials"}, "ground_state": {"method": "r²SCAN+rVV10", "program": "dft", "energy_above_hull_meV_per_atom": 45, "magnetic_order": "none"}, "notes_on_the_results": {"notes": ["Without the coupling, neither edge is a threefold level that lies clear of the other bands, so no split-off energy is given.", "The remaining notes are on the crystal's structure and ground state.", "Learned potentials relaxed some other structures of this formula and put them higher, and DFT didn't calculate them, so one may still be lower."]}, "run_times": {"this_property": ["r²SCAN single point (16 atoms, 24 k-points): 23 s on 4 vCPUs (Intel Xeon).", "r²SCAN single point (16 atoms, 96 k-points): 7 s on 16 vCPUs (AMD EPYC).", "r²SCAN single point with band energies, 2 runs (16 atoms, 24 k-points): 8 s (bands at 48 k-points) and 14 s (bands at 78 k-points) on 16 vCPUs.", "r²SCAN single point with band energies (16 atoms, 24 k-points, bands at 15 k-points): 34 s on 4 vCPUs (Intel Xeon).", "r²SCAN+SOC single point with band energies (16 atoms, 24 k-points, with a search for the band edges over many further k-points): 46 s on 16 vCPUs (Intel Xeon).", "Together these used 24 vCPU-minutes."]}}